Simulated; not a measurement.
{"formula": "Ba3Pd2Ge4", "space_group": "C2/m", "property": "electric field gradients and quadrupole couplings", "method": {"name": "r²SCAN", "program": "our DFT code", "known_error": "In our tests on 74 crystals, 83 quadrupole couplings of various elements lay typically 10% from the measured ones, and within 25% four times in five, though small ones can be far off."}, "notes": ["The gradients are for atoms at rest. Vzz is the tensor's principal value of largest size. A coupling is the size of eQVzz/h, for the isotope's tabulated quadrupole moment Q (Stone, IAEA, INDC(NDS)-0833, 2021). A site's number counts its element's sites in the structure's order.", "The gradient at Pd is what is left of large parts that cancel. In our repeats of gradients over 0.3 × 10²¹ V/m² that passed our other checks, our DFT code's and VASP's sizes differed by over a quarter at 3 of 36 sites of Pd and 12 of 55 of Pt."], "caution": "Some of these results are doubtful; see the notes after them.", "values": {"sites": {"Ba1": {"Vzz_1e21_V_per_m2": -7.86, "asymmetry": 0.7, "Vzz_axis": "at 43° to its shortest bond (to Pd)", "isotope": "137Ba", "quadrupole_coupling_size_MHz": 44.9, "highest_NQR_line_MHz": 24.2}, "Ba2": {"Vzz_1e21_V_per_m2": -9.14, "asymmetry": 0.27, "Vzz_axis": "at 47° to its shortest bond (to Ge)", "isotope": "137Ba", "quadrupole_coupling_size_MHz": 52.2, "highest_NQR_line_MHz": 26.4}, "Pd": {"Vzz_1e21_V_per_m2": 8.54, "asymmetry": 0.9, "isotope": "105Pd", "quadrupole_coupling_size_MHz": 136, "highest_NQR_line_MHz": 36.7}, "Ge1": {"Vzz_1e21_V_per_m2": 1.7, "asymmetry": 0.46, "isotope": "73Ge", "quadrupole_coupling_size_MHz": 8.04, "highest_NQR_line_MHz": 1.32}, "Ge2": {"Vzz_1e21_V_per_m2": 6.1, "asymmetry": 0.31, "isotope": "73Ge", "quadrupole_coupling_size_MHz": 28.9, "highest_NQR_line_MHz": 4.78}}}, "structure": {"cell": {"a": 12.677, "b": 4.228, "c": 9.166, "beta": 95.3}, "sites": [["Ba", "2a", 0, 0, 0], ["Ba", "4i", 0.3277, 0, 0.336], ["Pd", "4i", 0.3936, 0, 0.7226], ["Ge", "4i", 0.0491, 0, 0.3865], ["Ge", "4i", 0.2772, 0, 0.9344]], "relaxed_in": "r²SCAN", "starting_structure": "a calculated one from the Alexandria database"}, "ground_state": {"method": "r²SCAN", "program": "our DFT code", "energy_above_hull_meV_per_atom": 40, "magnetic_order": "none"}, "notes_on_the_results": {"notes": ["At Pd, Ge1 and Ge2, a coarser mesh of k-points may change the gradient by up to a quarter, or by 0.04 × 10²¹ V/m² where it is small.", "Where the asymmetry is near 1, Vzz's sign and axis say little."]}, "run_times": {"this_property": ["Our DFT code, r²SCAN single point with electric field gradients, 2 runs (9 atoms): 18 s (800 k-points) and 37 s (1,764 k-points) on 16 vCPUs (AMD EPYC)."]}}